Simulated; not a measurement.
{"formula": "FrSnP", "space_group": "P6_3mc", "property": "relaxed structure and formation energy", "method": {"name": "r²SCAN+rVV10", "program": "dft", "known_error": "On compounds with a large volume per atom in our tests, it missed measured formation enthalpies by 0.06 eV per atom and volumes by 1.7% on average."}, "notes": ["A learned potential took the relaxation's first steps, and DFT finished it. No distortion of lower symmetry was looked for, except any that an order of spins or orbitals brings, so the crystal may be unstable against one.", "The values with spin–orbit coupling rest on a further run, with no atom moved. All the others leave it out.", "The hull is built from a list of measured and predicted phases of these elements, in the same method. Most of those were relaxed by a learned potential and then loosely by DFT, which in a few left the potential's cell as it was.", "Our list of phases has no other structure of this formula, so none was compared.", "Nearly all the compounds of Fr from which the hull is built are copies of like elements' compounds, so a missing competing phase is likelier than usual.", "Francium has no stable isotope, so this crystal is radioactive."], "caution": "Some of these results are doubtful; see the notes after them.", "values": {"formation_energy_eV_per_atom": -0.397, "energy_above_hull_meV_per_atom": 29, "band_gap_eV": 0.63, "gap_is_direct": false, "least_direct_gap_eV": 0.66, "density_g_per_cm3": 6.04, "volume_Å3_per_atom": 34.13, "magnetic_order": "none", "formation_energy_with_spin_orbit_eV_per_atom": -0.399, "band_gap_with_spin_orbit_eV": 0.58, "least_direct_gap_with_spin_orbit_eV": 0.65, "dimensions_of_bonding": 3, "is_polar": true, "nearest_neighbours_Å": {"Sn–P": 2.66, "Fr–P": 3.5}, "neighbours": {"Fr": "3 P at 3.50 Å [FrP₃, with angles of 71°; 1 more P at 4.47 Å]", "Sn": "3 P at 2.66 Å [SnP₃ trigonal pyramid]", "P": "3 Sn at 2.66 Å and 3 Fr at 3.50 Å [PSn₃Fr₃ octahedron, angles 71 to 100°]"}, "lowest_mixture_of_other_formulas": [{"formula": "Fr2P3", "space_group": "Fmmm", "share_of_atoms": 0.556, "formation_energy_eV_per_atom": -0.564, "structure_is_by_analogy": true}, {"formula": "Fr4Sn23", "space_group": "Pm-3n", "share_of_atoms": 0.316, "formation_energy_eV_per_atom": -0.196, "structure_is_by_analogy": true}, {"formula": "FrSn", "space_group": "I4_1/acd", "share_of_atoms": 0.129, "formation_energy_eV_per_atom": -0.391, "structure_is_by_analogy": true}], "energy_above_that_mixture_meV_per_atom": 29}, "structure": {"cell": {"a": 4.092, "c": 14.123}, "sites": [["Fr", "2b", "1/3", "2/3", 0], ["Sn", "2a", 0, 0, 0.2298], ["P", "2b", "1/3", "2/3", 0.3167]], "relaxed_in": "r²SCAN+rVV10", "before_relaxation": {"source": "a guess, made by putting other elements into another crystal's structure, with its cell estimated from like compounds, by learned potentials and a fit to DFT's volumes", "space_group": "P6_3mc", "cell": {"a": 4.151, "c": 14.015}, "sites": [["Fr", "2b", "1/3", "2/3", 0], ["Sn", "2a", 0, 0, 0.2274], ["P", "2b", "1/3", "2/3", 0.3154]]}}, "notes_on_the_results": {"notes": ["With a gap as narrow as this crystal's, r²SCAN+rVV10 can put the wrong valley lowest, as it does in Ge.", "Through its 3 P, Sn shares corners with 6 Sn (Sn–P–Sn 100°). That count leaves out Fr.", "The strongest bonds, judged by their lengths, form a three-dimensional network only if contacts that aren't among the listed neighbours are counted too, of which the shortest is Fr–Sn at 4.01 Å.", "The formation energy is relative to bcc Fr (a calculated form, as the solid has never been made), grey Sn and black P (measured enthalpies usually start from red P or else from white P, which lies higher).", "The relaxed crystal is itself among the listed phases, one built by analogy with a form of NaSnP.", "No moments survive from a start with parallel spins.", "The band gap is indirect, from a point near k = (0.05, 0, 0) to Γ. At their nearest, the two edges' k-points lie 0.09 Å⁻¹ apart. The least direct gap lies at Γ. Here k is in the reciprocal axes of the conventional cell.", "At its size, the gap in r²SCAN+rVV10 is typically 20 to 40% too narrow, by our tests, and can be under half the real one."]}, "run_times": {"relaxation_and_ground_state": ["The learned potential PET-MAD, first guess at the structure, which DFT may not use (6 atoms): 8 s on 4 vCPUs (Intel Xeon).", "r²SCAN+rVV10 single point, 3 runs (6 atoms): from 18 s (72 k-points) to 59 s (72 k-points, spin-polarised) on 4 vCPUs (Intel Xeon), summing to 1.8 min.", "r²SCAN+rVV10 relaxation (6 atoms, 147 k-points, 10 steps): 3.9 min on 4 vCPUs (Intel Xeon).", "r²SCAN+rVV10 single point with band energies, 2 runs (6 atoms, 192 k-points): 26 s (bands at 13 k-points) and 54 s (bands at 78 k-points) on 4 vCPUs (Intel Xeon).", "r²SCAN+rVV10+SOC single point with band energies (6 atoms, 72 k-points, bands at 10 k-points): 99 s on 4 vCPUs (Intel Xeon).", "Together these used 35 vCPU-minutes."]}}